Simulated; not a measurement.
{"formula": "K2TiHF7", "space_group": "P2_1/m", "property": "infrared spectrum", "method": {"name": "r²SCAN, from the harmonic vibrations at Γ and the Born charges", "program": "dft", "known_error": "In our tests of r²SCAN on 200 measured infrared and Raman lines of 41 crystals, half of the frequencies were within 1.6% and nine in ten within 7%, soft ones worst, but no intensity was compared with a measurement."}, "notes": ["By symmetry, the optical modes are 20Ag + 13Bg, seen in Raman spectra alone; and 12Au + 18Bu, seen in infrared spectra alone.", "Only a few kinds of bond are examined in naming a mode's motion, so it may also stretch others.", "The lines are at their harmonic, transverse frequencies. Stability away from Γ wasn't calculated. Intensities are areas, averaged over directions and for a mole of the formula as it's written. A relative one has the largest as 100, and is null where symmetry forbids the line. Brackets give the direction of the field that is absorbed. Only the main shares of the kinetic energy are given.", "The remaining notes are on the crystal's structure and ground state.", "The gap of a halide in r²SCAN is typically 25 to 35% too narrow, by our tests."], "caution": "Some of these results are doubtful; see the notes after them.", "values": {"infrared_active_lines": 30, "strongest_line_cm-1": 3262, "its_intensity_km_per_mol": 1872, "total_intensity_km_per_mol": 5047, "highest_polar_longitudinal_frequency_cm-1": 3305, "lines": [{"frequency_cm-1": 14, "symmetry": "Bg", "relative_intensity": null, "raman_active": true, "kinetic_energy": "F 93%", "motion": "shifts HF groups"}, {"frequency_cm-1": 32, "symmetry": "Au (∥ b)", "relative_intensity": 0, "raman_active": false, "kinetic_energy": "F 89%", "motion": "shifts HF groups"}, {"frequency_cm-1": 58, "symmetry": "Bg", "relative_intensity": null, "raman_active": true, "kinetic_energy": "F 69%, Ti 16%, K 15%"}, {"frequency_cm-1": 64, "symmetry": "Ag", "relative_intensity": null, "raman_active": true, "kinetic_energy": "F 90%"}, {"frequency_cm-1": 72, "symmetry": "Au (∥ b)", "relative_intensity": 0, "raman_active": false, "kinetic_energy": "F 95%"}, {"frequency_cm-1": 76, "symmetry": "Bg", "relative_intensity": null, "raman_active": true, "kinetic_energy": "F 82%"}, {"frequency_cm-1": 81, "symmetry": "Ag", "relative_intensity": null, "raman_active": true, "kinetic_energy": "F 51%, K 25%, Ti 24%"}, {"frequency_cm-1": 82, "symmetry": "Bg", "relative_intensity": null, "raman_active": true, "kinetic_energy": "F 92%"}, {"frequency_cm-1": 84, "symmetry": "Au (∥ b)", "relative_intensity": 0, "raman_active": false, "kinetic_energy": "F 87%"}, {"frequency_cm-1": 90, "symmetry": "Bu (⊥ b)", "relative_intensity": 0, "raman_active": false, "kinetic_energy": "F 82%"}, {"frequency_cm-1": 95, "symmetry": "Ag", "relative_intensity": null, "raman_active": true, "kinetic_energy": "F 56%, Ti 27%, K 16%"}, {"frequency_cm-1": 107, "symmetry": "Ag", "relative_intensity": null, "raman_active": true, "kinetic_energy": "K 56%, F 42%"}, {"frequency_cm-1": 109, "symmetry": "Bu (⊥ b)", "relative_intensity": 3, "raman_active": false, "kinetic_energy": "F 70%, K 29%"}, {"frequency_cm-1": 112, "symmetry": "Bg", "relative_intensity": null, "raman_active": true, "kinetic_energy": "K 84%"}, {"frequency_cm-1": 114, "symmetry": "Ag", "relative_intensity": null, "raman_active": true, "kinetic_energy": "K 93%"}, {"frequency_cm-1": 114, "symmetry": "Au (∥ b)", "relative_intensity": 0, "raman_active": false, "kinetic_energy": "K 79%, F 21%"}, {"frequency_cm-1": 117, "symmetry": "Ag", "relative_intensity": null, "raman_active": true, "kinetic_energy": "K 60%, F 38%"}, {"frequency_cm-1": 118, "symmetry": "Bu (⊥ b)", "relative_intensity": 0, "raman_active": false, "kinetic_energy": "K 80%, F 19%"}, {"frequency_cm-1": 127, "symmetry": "Au (∥ b)", "relative_intensity": 6, "raman_active": false, "kinetic_energy": "K 51%, F 44%"}, {"frequency_cm-1": 128, "symmetry": "Bu (⊥ b)", "relative_intensity": 3, "raman_active": false, "kinetic_energy": "K 68%, F 30%"}, {"frequency_cm-1": 131, "symmetry": "Bg", "relative_intensity": null, "raman_active": true, "kinetic_energy": "K 69%, F 30%"}, {"frequency_cm-1": 132, "symmetry": "Ag", "relative_intensity": null, "raman_active": true, "kinetic_energy": "K 53%, F 46%"}, {"frequency_cm-1": 137, "symmetry": "Ag", "relative_intensity": null, "raman_active": true, "kinetic_energy": "K 61%, F 36%"}, {"frequency_cm-1": 148, "symmetry": "Bu (⊥ b)", "relative_intensity": 5, "raman_active": false, "kinetic_energy": "K 55%, F 37%"}, {"frequency_cm-1": 150, "symmetry": "Au (∥ b)", "relative_intensity": 0, "raman_active": false, "kinetic_energy": "F 91%"}, {"frequency_cm-1": 150, "symmetry": "Bg", "relative_intensity": null, "raman_active": true, "kinetic_energy": "F 95%"}, {"frequency_cm-1": 150, "symmetry": "Bu (⊥ b)", "relative_intensity": 4, "raman_active": false, "kinetic_energy": "K 70%, F 25%"}, {"frequency_cm-1": 166, "symmetry": "Au (∥ b)", "relative_intensity": 0, "raman_active": false, "kinetic_energy": "F 93%"}, {"frequency_cm-1": 175, "symmetry": "Bg", "relative_intensity": null, "raman_active": true, "kinetic_energy": "F 97%"}, {"frequency_cm-1": 176, "symmetry": "Bu (⊥ b)", "relative_intensity": 0, "raman_active": false, "kinetic_energy": "F 82%, K 17%"}, {"frequency_cm-1": 178, "symmetry": "Ag", "relative_intensity": null, "raman_active": true, "kinetic_energy": "F 79%, K 20%"}, {"frequency_cm-1": 226, "symmetry": "Bu (⊥ b)", "relative_intensity": 0, "raman_active": false, "kinetic_energy": "F 88%"}, {"frequency_cm-1": 239, "symmetry": "Ag", "relative_intensity": null, "raman_active": true, "kinetic_energy": "F 84%"}, {"frequency_cm-1": 255, "symmetry": "Au (∥ b)", "relative_intensity": 0, "raman_active": false, "kinetic_energy": "F 93%"}, {"frequency_cm-1": 260, "symmetry": "Bg", "relative_intensity": null, "raman_active": true, "kinetic_energy": "F 85%"}, {"frequency_cm-1": 272, "symmetry": "Bu (⊥ b)", "relative_intensity": 6, "raman_active": false, "kinetic_energy": "F 73%, Ti 26%"}, {"frequency_cm-1": 286, "symmetry": "Ag", "relative_intensity": null, "raman_active": true, "kinetic_energy": "F 100%"}, {"frequency_cm-1": 294, "symmetry": "Au (∥ b)", "relative_intensity": 2, "raman_active": false, "kinetic_energy": "F 77%, Ti 22%"}, {"frequency_cm-1": 294, "symmetry": "Bu (⊥ b)", "relative_intensity": 0, "raman_active": false, "kinetic_energy": "F 97%"}, {"frequency_cm-1": 296, "symmetry": "Bu (⊥ b)", "relative_intensity": 2, "raman_active": false, "kinetic_energy": "F 80%, Ti 19%"}, {"frequency_cm-1": 298, "symmetry": "Ag", "relative_intensity": null, "raman_active": true, "kinetic_energy": "F 84%"}, {"frequency_cm-1": 301, "symmetry": "Bg", "relative_intensity": null, "raman_active": true, "kinetic_energy": "F 84%"}, {"frequency_cm-1": 304, "symmetry": "Ag", "relative_intensity": null, "raman_active": true, "kinetic_energy": "F 82%, Ti 15%"}, {"frequency_cm-1": 326, "symmetry": "Ag", "relative_intensity": null, "raman_active": true, "kinetic_energy": "F 95%"}, {"frequency_cm-1": 341, "symmetry": "Bu (⊥ b)", "relative_intensity": 3, "raman_active": false, "kinetic_energy": "F 96%"}, {"frequency_cm-1": 456, "symmetry": "Ag", "relative_intensity": null, "raman_active": true, "kinetic_energy": "F 99%", "motion": "stretches Ti–F"}, {"frequency_cm-1": 474, "symmetry": "Bu (⊥ b)", "relative_intensity": 4, "raman_active": false, "kinetic_energy": "F 91%", "motion": "stretches Ti–F"}, {"frequency_cm-1": 478, "symmetry": "Au (∥ b)", "relative_intensity": 0, "raman_active": false, "kinetic_energy": "F 99%", "motion": "stretches Ti–F"}, {"frequency_cm-1": 481, "symmetry": "Bg", "relative_intensity": null, "raman_active": true, "kinetic_energy": "F 99%", "motion": "stretches Ti–F"}, {"frequency_cm-1": 544, "symmetry": "Bu (⊥ b)", "relative_intensity": 32, "raman_active": false, "kinetic_energy": "F 65%, Ti 35%", "motion": "stretches Ti–F"}, {"frequency_cm-1": 568, "symmetry": "Ag", "relative_intensity": null, "raman_active": true, "kinetic_energy": "F 61%, Ti 38%", "motion": "stretches Ti–F"}, {"frequency_cm-1": 577, "symmetry": "Au (∥ b)", "relative_intensity": 36, "raman_active": false, "kinetic_energy": "F 57%, Ti 43%", "motion": "stretches Ti–F"}, {"frequency_cm-1": 583, "symmetry": "Bg", "relative_intensity": null, "raman_active": true, "kinetic_energy": "F 55%, Ti 44%", "motion": "stretches Ti–F"}, {"frequency_cm-1": 584, "symmetry": "Bu (⊥ b)", "relative_intensity": 33, "raman_active": false, "kinetic_energy": "F 61%, Ti 39%", "motion": "stretches Ti–F"}, {"frequency_cm-1": 590, "symmetry": "Ag", "relative_intensity": null, "raman_active": true, "kinetic_energy": "F 57%, Ti 42%", "motion": "stretches Ti–F"}, {"frequency_cm-1": 606, "symmetry": "Bu (⊥ b)", "relative_intensity": 6, "raman_active": false, "kinetic_energy": "F 94%", "motion": "stretches Ti–F"}, {"frequency_cm-1": 616, "symmetry": "Ag", "relative_intensity": null, "raman_active": true, "kinetic_energy": "F 86%", "motion": "stretches Ti–F"}, {"frequency_cm-1": 809, "symmetry": "Au (∥ b)", "relative_intensity": 10, "raman_active": false, "kinetic_energy": "H 97%", "motion": "turns HF groups"}, {"frequency_cm-1": 836, "symmetry": "Bg", "relative_intensity": null, "raman_active": true, "kinetic_energy": "H 96%", "motion": "turns HF groups"}, {"frequency_cm-1": 843, "symmetry": "Ag", "relative_intensity": null, "raman_active": true, "kinetic_energy": "H 95%", "motion": "turns HF groups"}, {"frequency_cm-1": 863, "symmetry": "Bu (⊥ b)", "relative_intensity": 11, "raman_active": false, "kinetic_energy": "H 95%", "motion": "turns HF groups"}, {"frequency_cm-1": 3262, "symmetry": "Bu (⊥ b)", "relative_intensity": 100, "raman_active": false, "kinetic_energy": "H 95%", "motion": "stretches H–F"}, {"frequency_cm-1": 3263, "symmetry": "Ag", "relative_intensity": null, "raman_active": true, "kinetic_energy": "H 94%", "motion": "stretches H–F"}]}, "structure": {"cell": {"a": 6.247, "b": 5.897, "c": 8.795, "beta": 99.77}, "sites": [["K", "2e", 0.1785, 0.25, 0.166], ["K", "2e", 0.7658, 0.25, 0.5098], ["Ti", "2e", 0.3046, 0.25, 0.7137], ["H", "2e", 0.656, 0.25, 0.957], ["F", "2e", 0.2138, 0.25, 0.4993], ["F", "2e", 0.4091, 0.25, 0.93], ["F", "2e", 0.8097, 0.25, 0.9565], ["F", "4f", 0.0989, 0.027, 0.727], ["F", "4f", 0.4908, 0.5267, 0.312]], "relaxed_in": "r²SCAN", "starting_structure": "a calculated one from the Materials Project"}, "ground_state": {"method": "r²SCAN", "program": "dft", "energy_above_hull_meV_per_atom": 0, "magnetic_order": "none"}, "notes_on_the_results": {"notes": ["The Born charges, as means over directions and each element's atoms, are 1.22 for K, 4.15 for Ti, 0.74 for H and −1.05 for F. A line's dipole needn't follow from the mean Born charges, since their principal values run from 0.40 to 1.41 for H and from −1.95 to −0.54 for F.", "The polar mode at 32 cm⁻¹ is so soft that a small error in the forces would move it far.", "The lowest vibration at Γ, at 14 cm⁻¹, is too near zero to tell whether the crystal would distort.", "A proton lies in a short hydrogen bond, which harmonic vibrations describe poorly."]}, "run_times": {"this_property": ["r²SCAN DFPT Γ-point phonons, permittivity and Born charges with their ground state (22 atoms, 36 k-points, further k-points of its own for the field's response): 47 s on 16 vCPUs (Intel Xeon)."]}}